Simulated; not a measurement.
{"property": "how strain changes a hop's barrier", "host": "zinc-blende ZnSe", "formula": "ZnSe", "defect": "an interstitial Ca", "symbol": "Ca_i", "method": "Plane-wave PAW DFT, in a supercell of 256 sites with one k-point away from Γ, Gaussian smearing of 0.01 eV and no symmetry, at 0 K and without vibrations, dispersion or spin–orbit coupling. The starts are the lowest form and the highest saddle of the lowest path for long-range travel that a search with elastic bands had found in r²SCAN, without strain and with an older build. r²SCAN relaxed the atoms to 0.005 eV/Å without strain, and to 0.01 at each strain of the series. The saddle, to twice those forces, came from a minimum-mode search that tested its curvature and order once but not its ends, and was mostly followed by relaxations across that mode and our own Newton steps along it. HSE06 and PBEsol each moved the atoms again, without strain. Each method has its own lattice and elastic constants, and its cutoff's middle is 450 eV in r²SCAN, 390 eV in HSE06 and 390 eV in PBEsol. Each relaxed cell was searched for lower electronic states. A strained one starts from the unstrained structure and magnetic order, so another form may come lower under strain. Dipoles come from the stress less the perfect supercell's, averaged over the defect's own symmetry. Charged formation energies have Kumagai and Oba's correction, with r²SCAN's static permittivity and its slope in the strain. Their dipoles take the band edge's own slope, in place of the program's estimated offset. A barrier is a plain difference of energies.", "known_error": "This kind missed its check against measurements. The main methods missed five measured migration volumes, all small, by 93% of their mean size on average. Only one was in a host with a gap, germanium, where r²SCAN has the right sign but over twice the size. No saddle's anisotropy was checked. A migration volume can depend on the supercell's size, mostly in oxides and Ge. In r²SCAN a larger supercell changed 13 of 77 migration volumes by over 10% and 0.5 Å³, with a median of 19% among those. Ten of them were among the 32 in oxides, and two among the five in Ge.", "definitions": "Strain and stress are positive in tension. The conventional cell's a lies along x and its b in the plane of x and y, and tensors are listed as xx, yy, zz, yz, xz and xy. The elastic dipole is minus the formation energy's slope in the strain, with the atoms' chemical potentials fixed. The relaxation volume is that energy's slope in the pressure, where 1 Å³ is 6.24 meV/GPa. It's the crystal's change of volume at a fixed number of sites. An atom's listed neighbours are only its nearest, and may leave out bonds that are over about a tenth longer. A charged defect's values depend on where its electrons go, and have the Fermi level tied to the valence band's top unless they name the conduction band. Where a strain splits either edge, dipoles and slopes take its mean. The barrier is the saddle's energy over the lowest form's, which needn't lie beside it, and leaves out the defect's formation. The migration dipole is the saddle's less the mean over the lowest form's orientations, and a positive migration volume means that pressure raises the barrier. Under biaxial strain the crystal is a film on the named plane with a free face, and under uniaxial stress a bar along the named direction with free sides, both by linear elasticity. Slopes are for the printed orientation under each equivalent plane or direction. The series takes at each sign the one that lowers the energy most, as if the defect could turn, and does so for the form and the saddle separately, so it gives the easiest copy of this hop, which needn't be enough for long-range travel. The barrier's slopes hold only while a strain splits the lowest form's orientations by less than kT.", "notes": ["This charge needn't be the stable one at a given Fermi level.", "At a uniaxial strain of +1% in r²SCAN, the saddle may have changed its form, as an atom moved 0.32 Å.", "The series has no value for the saddle at a biaxial strain of -2%, a biaxial strain of -1% and a biaxial strain of +2%, since the search left this saddle."], "host_crystal": {"space_group": "F-43m", "a_b_c_Å": {"r²SCAN": [5.667, 5.667, 5.667], "HSE06": [5.701, 5.701, 5.701], "PBEsol": [5.634, 5.634, 5.634]}, "volume_per_atom_Å3": {"r²SCAN": 22.74, "HSE06": 23.16, "PBEsol": 22.35}, "bulk_modulus_GPa": {"r²SCAN": 65, "HSE06": 62, "PBEsol": 65}, "elastic_constants_in_r²SCAN_GPa": {"C11": 90, "C12": 53, "C44": 41}, "band_gap_eV": {"r²SCAN": 1.88, "HSE06": 2.34, "PBEsol": 1.24}, "gap_under_pressure_meV_per_GPa": {"r²SCAN": 65.6, "HSE06": 72.1, "PBEsol": 60.9}}, "lowest_form": {"charge": 2, "net_spin_μB": 0, "structure_in_r²SCAN": {"point_group_within_0.04_Å": "-43m", "in_words": "One Ca lies between the sites, with 4 Zn at 2.81 Å and 6 Se at 2.85 Å. The host's other largest moves are Zn by 0.36 Å, Zn by 0.36 Å, Zn by 0.36 Å and Zn by 0.36 Å.", "nearest_atoms_Å": ["Ca 0.00 0.00 0.00", "Zn -1.62 -1.62 1.62", "Zn 1.62 1.62 1.62", "Zn 1.62 -1.62 -1.62", "Zn -1.62 1.62 -1.62", "Se 0.00 0.00 2.85", "Se 0.00 0.00 -2.85", "Se 0.00 -2.85 0.00", "Se 2.85 0.00 0.00", "Se -2.85 0.00 0.00", "Se 0.00 2.85 0.00"]}, "Bader_charges_and_volumes_in_r²SCAN": "Ca +1.39 e and 11.9 Å³; the perfect host's Se -0.84 e and 30.9 Å³; the perfect host's Zn +0.84 e and 14.6 Å³", "elastic_dipole_eV": {"r²SCAN": [13.1, 13.1, 13.1, 0.0, 0.0, 0.0], "HSE06": [12.2, 12.2, 12.2, 0.0, 0.0, 0.0], "PBEsol": [12.5, 12.5, 12.5, 0.0, 0.0, 0.0]}, "relaxation_volume_Å3": {"r²SCAN": 32.1, "HSE06": 31.5, "PBEsol": 30.8}, "relaxation_volume_with_the_Fermi_level_at_the_conduction_band_Å3": {"r²SCAN": 53.1, "HSE06": 54.6, "PBEsol": 50.3}}, "saddle": {"charge": 2, "net_spin_μB": 0, "structure_in_r²SCAN": {"point_group_within_0.04_Å": "3", "in_words": "One Ca lies between the sites, with 3 Se at 2.66 Å and 3 Zn at 3.04 Å. The host's other largest moves are Zn by 0.85 Å, Zn by 0.85 Å, Zn by 0.85 Å and Se by 0.34 Å.", "nearest_atoms_Å": ["Ca 0.00 0.00 0.00", "Se -0.93 -0.99 -2.28", "Se 2.28 -0.93 0.99", "Se -0.99 2.28 0.93", "Zn 1.16 0.29 2.79", "Zn 0.29 -2.79 -1.16", "Zn -2.79 1.16 -0.28"]}, "Bader_charges_and_volumes_in_r²SCAN": "Ca +1.43 e and 13.8 Å³", "elastic_dipole_eV": {"r²SCAN": [17.7, 17.7, 17.7, 4.3, 4.3, -4.3], "HSE06": [17.1, 17.1, 17.1, 4.2, 4.2, -4.2], "PBEsol": [16.6, 16.6, 16.6, 4.0, 4.0, -4.0]}, "relaxation_volume_Å3": {"r²SCAN": 43.4, "HSE06": 44.1, "PBEsol": 40.8}, "relaxation_volume_with_the_Fermi_level_at_the_conduction_band_Å3": {"r²SCAN": 64.4, "HSE06": 67.2, "PBEsol": 60.3}}, "hop": {"largest_moves_between_its_ends": "Ca by (1.4, 1.4, -1.4) Å", "barrier_eV": {"r²SCAN": 1.08, "HSE06": 1.06, "PBEsol": 1.12}, "migration_dipole_eV": {"r²SCAN": [4.6, 4.6, 4.6, 4.3, 4.3, -4.3], "HSE06": [4.9, 4.9, 4.9, 4.2, 4.2, -4.2], "PBEsol": [4.1, 4.1, 4.1, 4.0, 4.0, -4.0]}, "migration_volume_Å3": {"r²SCAN": 11.3, "HSE06": 12.6, "PBEsol": 10.0}, "slopes_of_the_barrier": {"meV_per_%_of_biaxial_strain": {"(0 0 1), (0 1 0), (1 0 0)": {"r²SCAN": -38, "HSE06": -42, "PBEsol": -33}}, "meV_per_%_of_strain_under_uniaxial_stress": {"[1 1 0], [1 0 -1], [0 1 -1]": {"r²SCAN": 23, "HSE06": 20, "PBEsol": 23}, "[1 -1 0], [0 1 1], [1 0 1]": {"r²SCAN": -62, "HSE06": -62, "PBEsol": -56}}}, "classical_rates_with_an_assumed_prefactor_of_1e13_per_s": {"at_400_°C": {"log10_of_hops_per_s": {"r²SCAN": 4.9, "HSE06": 5.1, "PBEsol": 4.6}, "factor_at_1_GPa_of_pressure": {"r²SCAN": 0.3, "HSE06": 0.26, "PBEsol": 0.34}, "range_of_the_methods_in_decades": 0.5}}}, "agreement_of_the_methods": "Each of the defect's volumes and slopes has 3 methods. Of the 8 that aren't close to zero, they agree on every sign, and their range is a median 10% of the largest size.", "series_in_r²SCAN": {"hydrostatic_pressure": {"volume_change_%": [-1.5, 0.0, 1.5], "pressure_GPa": [1.01, 0.0, -0.94], "lowest_form": {"mean_distance_from_Ca_to_its_4_nearest_Zn_Å": [2.796, 2.81, 2.822]}, "saddle": {"mean_distance_from_Ca_to_its_3_nearest_Se_Å": [2.648, 2.657, 2.667]}, "barrier_eV": [1.143, 1.076, 1.005]}, "biaxial_strain_on_(0 0 1)_unless_another_is_named": {"strain_%": [-2.0, -1.0, 0.0, 1.0, 2.0], "stress_GPa": [-1.73, -0.84, 0.0, 0.78, 1.52], "volume_change_per_unit_strain": 0.83, "lowest_form": {"mean_distance_from_Ca_to_its_4_nearest_Zn_Å": [2.796, 2.802, 2.81, 2.817, 2.825]}, "saddle": {"mean_distance_from_Ca_to_its_3_nearest_Se_Å": [null, null, 2.657, 2.664, null]}, "barrier_eV": [null, null, 1.076, 1.023, null]}, "uniaxial_stress_along_[1 1 0]_unless_another_is_named": {"strain_%": [-1.0, 0.0, 1.0], "stress_GPa": [-0.83, 0.0, 0.8], "volume_change_per_unit_strain": 0.42, "lowest_form": {"mean_distance_from_Ca_to_its_4_nearest_Zn_Å": [2.806, 2.81, 2.813]}, "saddle": {"direction": ["[1 1 0]", null, "[1 -1 0]"], "mean_distance_from_Ca_to_its_3_nearest_Se_Å": [2.657, 2.657, 2.665]}, "barrier_eV": [1.049, 1.076, 0.999]}}, "run_times": ["r²SCAN relaxation and search for lower states of the perfect supercell, in the DFT code (256 atoms): 343 s on 32 vCPUs (Intel Xeon).", "r²SCAN relaxation and search for lower states, in the DFT code (257 atoms): 630 s on 32 vCPUs (AMD EPYC 9755).", "r²SCAN relaxations and searches for lower states under strain of the perfect supercell, in the DFT code, 4 runs (256 atoms): 743 to 1,732 s each on 32 vCPUs (AMD EPYC 9755, Intel Xeon 6975P-C).", "r²SCAN relaxations and searches for lower states under strain, in the DFT code (257 atoms): 3,209 s on 32 vCPUs (Intel Xeon 6975P-C).", "r²SCAN saddle search and search for lower states, in the DFT code (257 atoms): 2,337 s on 32 vCPUs (Intel Xeon 6975P-C).", "r²SCAN saddle searches and searches for lower states under strain, in the DFT code (257 atoms): 11,621 s on 32 vCPUs (AMD EPYC 9755).", "HSE06 relaxation and search for lower states of the perfect supercell, in the DFT code (256 atoms): 89 s on one H100.", "HSE06 relaxation and search for lower states, in the DFT code (257 atoms): 95 s on one H100.", "HSE06 saddle search and search for lower states, in the DFT code (257 atoms): 107 s on one H100.", "PBEsol relaxation and search for lower states of the perfect supercell, in the DFT code (256 atoms): 365 s on 32 vCPUs (AMD EPYC 9755).", "PBEsol relaxation and search for lower states, in the DFT code (257 atoms): 290 s on 32 vCPUs (Intel Xeon 6975P-C).", "PBEsol saddle search and search for lower states, in the DFT code (257 atoms): 362 s on 32 vCPUs (Intel Xeon 6975P-C)."]}